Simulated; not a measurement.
{"material": "amorphous GaScO₃ on monolayer WSe₂", "family": "amorphous insulators on monolayer channels", "design": {"channel": "WSe2", "host": "Ga", "guest": "Sc", "share": 0.5, "nitrogen": 0}, "what": "one cell of amorphous GaScO₃", "formula": "Ga23Sc23O69", "method": "Quenched from the melt with the learned potential PET-MAD, which also gave the vibrations, and relaxed with its cell in r²SCAN (our DFT code). The gap with vibrations is from one snapshot, so its difference from the gap at rest is noisy. A gap is at Γ. It passes over one filled level for every 20 anions, and up to as many empty ones that are spread over fewer than ten atoms. The optical permittivity is from r²SCAN in VASP.", "check_against_measurements": {"summary": "This method failed its check, against 20 barriers for holes by photoemission on MoS₂ and WS₂ of one or more layers. A change of insulator was 1.31 eV off (root mean square), where 0.5 was allowed and predicting no change gives 1.28. The values were 1.0 eV off, and the worst, one each of TiO₂ and ZnO, 2.5 eV. Three changes of channel on silica were 0.95 eV off, against 0.57. Six conduction edges by internal photoemission were from 0.4 eV too low to 1.4 eV too high. These figures are from before hydrogen was tethered to the anions in the melt. The channel's gap, which the barrier for electrons subtracts, is unchecked, as are the density, the permittivity and the bonds.", "properties": {}}, "caveats": ["By our own rule, a cell is partly crystallised if its cations' strongest Bragg peak is over half a perfect crystal's. Glassy ones have 0.15 to 0.4 of it, and some lie between.", "The hybrid's gaps of these glasses can miss those of real films by about 2 eV either way. Silica's is 9.9 eV against a measured 8.9 (Afanas'ev and Stesmans, 2000)."], "quench_ps": 15.0, "partly_crystallised": false, "density_g_cm3": 4.067, "optical_permittivity_zz": 3.578, "gap_ev": {"r2scan": 3.593, "hse06": 4.684, "dielectric_dependent_pbe0": 5.708, "dielectric_dependent_pbe0_with_vibrations": 5.435}, "cations": {"Ga": {"anions_around": 4.174, "median_bond_angstrom": 1.865}, "Sc": {"anions_around": 5.739, "median_bond_angstrom": 2.105}}, "largest_force_left_ev_angstrom": 0.05, "structure_from_learned_potential": {"lattice_angstrom": [[11.537, 0.0, 0.0], [0.0, 11.537, 0.0], [0.0, 0.0, 11.537]], "sites_fractional": [["O", 0.0068, 0.1401, 0.1232], ["Ga", 0.4314, 0.0904, 0.5034], ["O", 0.8394, 0.2352, 0.4998], ["O", 0.1039, 0.6043, 0.3481], ["Ga", 0.7421, 0.2495, 0.6418], ["O", 0.7842, 0.8652, 0.9129], ["Sc", 0.7057, 0.9693, 0.5064], ["Sc", 0.0318, 0.9899, 0.0274], ["Sc", 0.551, 0.7429, 0.1633], ["O", 0.8487, 0.6927, 0.0428], ["O", 0.2974, 0.6932, 0.922], ["Ga", 0.9441, 0.2876, 0.1094], ["O", 0.3391, 0.2164, 0.5349], ["Sc", 0.9097, 0.7336, 0.8739], ["O", 0.2107, 0.4516, 0.9018], ["Sc", 0.899, 0.7845, 0.5943], ["Ga", 0.2202, 0.7322, 0.645], ["Sc", 0.2232, 0.2908, 0.4366], ["O", 0.4197, 0.9265, 0.9597], ["Sc", 0.4786, 0.3735, 0.779], ["O", 0.127, 0.0194, 0.6414], ["O", 0.2329, 0.4551, 0.477], ["O", 0.6209, 0.1716, 0.158], ["O", 0.9407, 0.0498, 0.8936], ["O", 0.4248, 0.0535, 0.6617], ["Sc", 0.0738, 0.5238, 0.5159], ["O", 0.1984, 0.5772, 0.6649], ["O", 0.4065, 0.0779, 0.1814], ["Sc", 0.8889, 0.9254, 0.3365], ["O", 0.7338, 0.9927, 0.3331], ["O", 0.8807, 0.5592, 0.2579], ["Sc", 0.3677, 0.5421, 0.5379], ["O", 0.9615, 0.8652, 0.7477], ["O", 0.2851, 0.4654, 0.1646], ["O", 0.8893, 0.9791, 0.5303], ["O", 0.2006, 0.6678, 0.1204], ["O", 0.2349, 0.8413, 0.758], ["Ga", 0.783, 0.5891, 0.1403], ["Sc", 0.221, 0.3122, 0.1681], ["O", 0.9141, 0.9167, 0.1583], ["O", 0.1441, 0.2239, 0.2981], ["Ga", 0.5596, 0.1026, 0.7268], ["Ga", 0.146, 0.7142, 0.9807], ["O", 0.0973, 0.7815, 0.5529], ["Ga", 0.2257, 0.2943, 0.8885], ["Ga", 0.3651, 0.8192, 0.8513], ["Sc", 0.5972, 0.8732, 0.9206], ["O", 0.2341, 0.8313, 0.3348], ["O", 0.5533, 0.87, 0.5017], ["O", 0.6425, 0.0185, 0.8316], ["O", 0.468, 0.5878, 0.1325], ["Ga", 0.6831, 0.3221, 0.1619], ["O", 0.6648, 0.1069, 0.5999], ["O", 0.6831, 0.6716, 0.242], ["Sc", 0.235, 0.1664, 0.669], ["Ga", 0.6172, 0.4795, 0.5371], ["O", 0.8997, 0.3021, 0.9607], ["O", 0.655, 0.6375, 0.5347], ["O", 0.909, 0.6031, 0.5271], ["O", 0.326, 0.9835, 0.4352], ["Ga", 0.8007, 0.8444, 0.0755], ["Ga", 0.0234, 0.494, 0.2672], ["O", 0.5084, 0.7952, 0.7854], ["Ga", 0.9576, 0.2061, 0.8528], ["Ga", 0.5736, 0.5462, 0.0114], ["O", 0.1954, 0.9948, 0.1561], ["O", 0.3481, 0.3024, 0.2977], ["O", 0.046, 0.8322, 0.9603], ["O", 0.9974, 0.4044, 0.4026], ["Sc", 0.4092, 0.804, 0.4231], ["O", 0.8371, 0.7903, 0.4234], ["Sc", 0.5913, 0.7646, 0.634], ["O", 0.7285, 0.4521, 0.4125], ["Sc", 0.3241, 0.5468, 0.0207], ["Ga", 0.2226, 0.68, 0.2773], ["O", 0.6486, 0.8935, 0.1069], ["Sc", 0.5973, 0.0161, 0.2312], ["O", 0.488, 0.4676, 0.44], ["O", 0.6029, 0.2575, 0.7476], ["O", 0.7027, 0.4659, 0.0698], ["Ga", 0.1124, 0.5142, 0.7898], ["O", 0.6012, 0.7027, 0.9945], ["Ga", 0.0939, 0.0892, 0.2457], ["Ga", 0.1036, 0.939, 0.7853], ["O", 0.7379, 0.4156, 0.6443], ["Ga", 0.4787, 0.2176, 0.2581], ["O", 0.5274, 0.1163, 0.3787], ["Ga", 0.8459, 0.3491, 0.3898], ["O", 0.0048, 0.4551, 0.6857], ["O", 0.1779, 0.0144, 0.9114], ["O", 0.8678, 0.1696, 0.7185], ["O", 0.5474, 0.3652, 0.2255], ["Sc", 0.3088, 0.0505, 0.0217], ["O", 0.0579, 0.3946, 0.1488], ["O", 0.1083, 0.2301, 0.8031], ["Sc", 0.8122, 0.9818, 0.7818], ["O", 0.4677, 0.466, 0.9282], ["O", 0.2692, 0.2245, 0.0244], ["O", 0.3654, 0.6405, 0.3494], ["O", 0.0467, 0.0076, 0.3715], ["Sc", 0.9682, 0.1332, 0.566], ["O", 0.0508, 0.6249, 0.8836], ["O", 0.8298, 0.3085, 0.2261], ["Ga", 0.3238, 0.9598, 0.2633], ["O", 0.1131, 0.2263, 0.5563], ["O", 0.8404, 0.6576, 0.7381], ["Ga", 0.8591, 0.5208, 0.6611], ["O", 0.4906, 0.4893, 0.6572], ["O", 0.3391, 0.2693, 0.779], ["O", 0.3656, 0.7224, 0.5735], ["Sc", 0.4246, 0.477, 0.2772], ["O", 0.4639, 0.8671, 0.26], ["Sc", 0.1547, 0.9274, 0.4809], ["Sc", 0.7771, 0.6269, 0.397], ["O", 0.7369, 0.8617, 0.6534]]}, "structure_after_r2scan": {"lattice_angstrom": [[11.282, -0.037, 0.022], [-0.037, 11.785, -0.108], [0.022, -0.108, 11.49]], "sites_fractional": [["O", 0.004, 0.1383, 0.122], ["Ga", 0.435, 0.0915, 0.5039], ["O", 0.8361, 0.2351, 0.4973], ["O", 0.1079, 0.5986, 0.3527], ["Ga", 0.7401, 0.248, 0.6405], ["O", 0.7867, 0.8673, 0.9138], ["Sc", 0.7041, 0.9654, 0.5078], ["Sc", 0.0337, 0.9893, 0.0274], ["Sc", 0.5497, 0.7438, 0.1627], ["O", 0.8505, 0.6956, 0.0432], ["O", 0.2984, 0.6956, 0.9299], ["Ga", 0.9446, 0.2835, 0.1093], ["O", 0.3455, 0.2177, 0.5354], ["Sc", 0.9089, 0.7344, 0.8725], ["O", 0.2108, 0.4514, 0.8987], ["Sc", 0.8983, 0.7797, 0.5946], ["Ga", 0.2197, 0.7364, 0.6444], ["Sc", 0.2265, 0.29, 0.4389], ["O", 0.4202, 0.9264, 0.9646], ["Sc", 0.4833, 0.3735, 0.7787], ["O", 0.1277, 0.0202, 0.6438], ["O", 0.2347, 0.4517, 0.4833], ["O", 0.6233, 0.1732, 0.1562], ["O", 0.9505, 0.0451, 0.8833], ["O", 0.4196, 0.0561, 0.6632], ["Sc", 0.0733, 0.5196, 0.517], ["O", 0.1973, 0.5847, 0.6643], ["O", 0.4058, 0.0793, 0.1846], ["Sc", 0.8896, 0.9208, 0.3372], ["O", 0.7315, 0.9853, 0.3336], ["O", 0.8844, 0.5596, 0.2562], ["Sc", 0.3677, 0.5453, 0.5411], ["O", 0.9618, 0.86, 0.7468], ["O", 0.2861, 0.4632, 0.1634], ["O", 0.8889, 0.9767, 0.5328], ["O", 0.1906, 0.6591, 0.1235], ["O", 0.2325, 0.8413, 0.7616], ["Ga", 0.7866, 0.591, 0.1387], ["Sc", 0.2244, 0.3103, 0.1695], ["O", 0.9166, 0.9173, 0.1595], ["O", 0.1439, 0.2234, 0.2987], ["Ga", 0.5595, 0.1013, 0.729], ["Ga", 0.143, 0.7153, 0.9858], ["O", 0.0972, 0.7865, 0.552], ["Ga", 0.2271, 0.2965, 0.8895], ["Ga", 0.362, 0.8194, 0.8571], ["Sc", 0.5978, 0.8729, 0.9212], ["O", 0.2287, 0.8325, 0.3342], ["O", 0.5507, 0.8694, 0.5001], ["O", 0.6419, 0.0164, 0.8314], ["O", 0.4687, 0.5886, 0.1304], ["Ga", 0.6841, 0.3239, 0.1527], ["O", 0.6601, 0.1043, 0.5971], ["O", 0.6839, 0.6726, 0.241], ["Sc", 0.2391, 0.1652, 0.6699], ["Ga", 0.6173, 0.4805, 0.537], ["O", 0.8925, 0.2912, 0.9622], ["O", 0.6531, 0.637, 0.5355], ["O", 0.909, 0.6022, 0.5285], ["O", 0.3249, 0.9858, 0.4351], ["Ga", 0.8023, 0.8434, 0.0761], ["Ga", 0.0267, 0.4909, 0.2666], ["O", 0.5066, 0.7952, 0.7872], ["Ga", 0.9562, 0.201, 0.8508], ["Ga", 0.5756, 0.55, 0.0075], ["O", 0.1928, 0.9964, 0.1571], ["O", 0.3508, 0.3054, 0.2991], ["O", 0.047, 0.8336, 0.9617], ["O", 0.998, 0.4032, 0.4014], ["Sc", 0.4057, 0.8057, 0.4199], ["O", 0.8401, 0.7867, 0.4232], ["Sc", 0.5835, 0.7643, 0.6315], ["O", 0.7297, 0.4534, 0.4126], ["Sc", 0.3205, 0.5464, 0.0212], ["Ga", 0.2196, 0.682, 0.2785], ["O", 0.6482, 0.8925, 0.1074], ["Sc", 0.5972, 0.0188, 0.2282], ["O", 0.4872, 0.4732, 0.4378], ["O", 0.6055, 0.2535, 0.7499], ["O", 0.7051, 0.4692, 0.0664], ["Ga", 0.1131, 0.5176, 0.7893], ["O", 0.6014, 0.704, 0.9931], ["Ga", 0.0899, 0.0916, 0.2472], ["Ga", 0.1017, 0.9429, 0.7867], ["O", 0.7354, 0.4139, 0.6444], ["Ga", 0.4829, 0.2204, 0.2598], ["O", 0.5304, 0.1193, 0.3774], ["Ga", 0.8441, 0.3478, 0.3896], ["O", 0.0034, 0.457, 0.6859], ["O", 0.1821, 0.0153, 0.9134], ["O", 0.8658, 0.1671, 0.7159], ["O", 0.5494, 0.3662, 0.2227], ["Sc", 0.3124, 0.0541, 0.0234], ["O", 0.0596, 0.3903, 0.1474], ["O", 0.1096, 0.2289, 0.8037], ["Sc", 0.8135, 0.9776, 0.7782], ["O", 0.468, 0.4673, 0.9261], ["O", 0.2721, 0.226, 0.0233], ["O", 0.3678, 0.6462, 0.3444], ["O", 0.0438, 0.0147, 0.3751], ["Sc", 0.9666, 0.1323, 0.5607], ["O", 0.05, 0.6259, 0.8849], ["O", 0.8292, 0.3096, 0.2253], ["Ga", 0.3215, 0.9613, 0.2636], ["O", 0.115, 0.2217, 0.5565], ["O", 0.835, 0.6574, 0.738], ["Ga", 0.8555, 0.522, 0.662], ["O", 0.4892, 0.487, 0.6576], ["O", 0.3439, 0.2692, 0.781], ["O", 0.3696, 0.7243, 0.5734], ["Sc", 0.4274, 0.4804, 0.2744], ["O", 0.462, 0.8703, 0.2576], ["Sc", 0.1514, 0.931, 0.4835], ["Sc", 0.7776, 0.6257, 0.3958], ["O", 0.7343, 0.8592, 0.653]]}, "run_times": ["r²SCAN and HSE06 on the channel in our DFT code, 2 runs (3 to 12 atoms): 24 to 45 s each on 16 vCPUs (AMD EPYC, Intel Xeon).", "melt, quench and vibrations of the glass with PET-MAD, 6 runs (115 atoms): 1,742 to 2,979 s each on 4 vCPUs (AMD EPYC, Intel Xeon).", "r²SCAN relaxation of the glass in our DFT code, 6 runs (115 atoms): 110 to 466 s each on 16 vCPUs (AMD EPYC, Intel Xeon).", "levels of the glass in our DFT code, once with HSE06 and twice with dielectric-dependent PBE0, 6 runs (115 atoms): 327 to 579 s each on 16 vCPUs (AMD EPYC).", "melt and quench of the film with PET-MAD, 16 runs (147 atoms): 1,223 to 2,974 s each on 4 vCPUs (AMD EPYC, Intel Xeon).", "relaxation of the sheet on the film with PET-MAD and D3, 16 runs (183 atoms): 375 to 988 s each on 4 vCPUs (AMD EPYC, Intel Xeon).", "r²SCAN+rVV10 relaxation of the stack in our DFT code, 16 runs (183 atoms): 73 to 356 s each on 16 vCPUs (AMD EPYC, Intel Xeon)."]}